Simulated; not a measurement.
{"formula": "NaNpF6", "space_group": "Fm-3m", "property": "magnetic ground state among collinear orders", "method": {"name": "r²SCAN", "program": "dft", "known_error": "On compounds of Ce, Yb and the actinides in our tests, it told rightly whether a magnet has a net moment or is an antiferromagnet in 29 of 41, and gave moments to 30 of 43 that have no magnetic order."}, "notes": ["The moments are spins alone, and a site's is that within a sphere whose radius is about 0.4 of its atom's shortest bond.", "The values with spin–orbit coupling rest on a further run, with no atom moved and the spins started along c. All the others leave it out. A small change in an actinide's spin doesn't show that the coupling matters little.", "A partly filled 5f shell has several states in r²SCAN, and a calculation can end in one that is up to 0.1 eV per atom above the lowest, with another gap and another ranking of the magnetic orders.", "The moments on neptunium are the spins alone, without the orbital moment, which opposes the spin and is usually as large or larger. The real moments on neptunium, and their order, may be quite different, or they may vanish.", "r²SCAN puts the filled 5f levels of neptunium too high and the empty ones too low, so the real gap may be much wider than r²SCAN's, as it was by 1.5 to 2 eV in our tests of three dioxides.", "With spin–orbit coupling a gap in r²SCAN is usually too narrow, so it needn't be nearer the real one than the gap without."], "caution": "Some of these results are doubtful; see the notes after them.", "structure": {"cell": {"a": 8.686}, "sites": [["Na", "4a", 0, 0, 0], ["Np", "4b", 0.5, 0.5, 0.5], ["F", "24e", 0.262, 0, 0]], "relaxed_in": "r²SCAN", "starting_structure": "a calculated one, made by putting other elements into a structure from the Materials Project or the Crystallography Open Database and relaxing it with the learned potential PET-OMat"}, "values": {"magnetic_order": "ferromagnetic", "kind_of_order_is_decided_in_this_method": false, "net_moment_μB_per_formula_unit": 2.0, "magnetisation_T": 0.14, "site_moments_μB": {"Np": 1.77}, "with_spin_orbit": {"sizes_of_spin_moments_μB": {"Np": 1.65}, "net_spin_moment_μB_per_formula_unit": 1.88}, "without_it_on_the_same_k_points": {"sizes_of_spin_moments_μB": {"Np": 1.77}, "net_spin_moment_μB_per_formula_unit": 2.0}, "list_of_orders_from_another_structure_or_filling": [{"order": "parallel spins", "energy_meV_per_magnetic_atom": 0}, {"order": "spins opposed in 2/3 of the Np–Np pairs at 6.09 Å and 2/3 at 6.20 Å", "energy_meV_per_magnetic_atom": 0.0}, {"order": "spins opposed in none of the Np–Np pairs at 6.09 Å and all at 6.20 Å", "energy_meV_per_magnetic_atom": 0.1}, {"order": "spins opposed in 2/3 of the Np–Np pairs at 6.09 Å and 1/3 at 6.20 Å", "energy_meV_per_magnetic_atom": 0.1}]}, "ground_state": {"method": "r²SCAN", "program": "dft", "energy_above_hull_meV_per_atom": 0}, "notes_on_the_results": {"notes": ["By their coarse meshes of k-points, the list's energies can be several meV off.", "The runs in the list of orders had another structure, spin state or filling of the orbitals than the ground state, so their energies don't measure the coupling of its spins.", "The lowest orders that were compared lie within 1 meV per magnetic atom of each other, so in this method the crystal would order only below about 10 K, if at all, unless other pairs of spins couple more strongly.", "The magnetic order is undecided, since the lowest states are too close to rank with confidence. One of them has opposed spins and no net moment, and the values are for another.", "This is the lowest state found from 12 collinear starts. The list's distances and energies, per Np, are from rougher runs with fewer k-points, on one structure close to the final one. With the two compared states relaxed and with the full k-points, the best other state lies 0.1 meV per Np higher.", "Parallel spins gain 498 meV per Np on leaving the crystal's symmetry, under which the electrons share a degenerate level's orbitals equally. That comes from filling some of those orbitals rather than others, together with the distortion, and mostly from the filling if the atoms hardly move.", "Spin–orbit coupling, which the search of orders leaves out, splits an f shell's levels by itself, so the real crystal may gain nothing by distorting.", "A distortion to a lower symmetry strains the crystal by up to 1.8% and shifts atoms by up to 0.01 Å, which is averaged out in the structure that is given."]}}